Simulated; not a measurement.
{"formula": "Cs2Te2", "space_group": "Pbam", "property": "point defect", "of": {"defect": "Sb on Te's site"}, "method": {"name": "DD-RSH-CAM supercell at one k-point, with the atoms held where r²SCAN+rVV10 left them after a search in PBEsol, and corrected for its size", "program": "VASP 6.6.1, with our DFT code for the band gap and the permittivities, and pydefect 0.10.1 for the correction", "known_error": "Four deep acceptors' levels were 0.4 to 1.2 eV deeper than measured."}, "notes": ["Charges from +1 to −1 were calculated, in a supercell of 48 atoms whose images lie 12.1 Å apart. There, at one mean-value k-point, away from Γ, VASP relaxed eleven defect structures with PBEsol, and then, with r²SCAN+rVV10, the best at each charge that the defect held. A relaxation stops, often at its first step in the second functional, once it is predicted to gain under 4 meV more in the first or 8 meV in the second, and that gain is counted. One that runs out of steps may have up to 50 meV left. The size correction (after Kumagai and Oba) uses a static permittivity of 6.8 to 9.4 by axis.", "Each charge's spin was chosen at a k-point that splits degenerate levels, and in PBEsol unless another came close there, so a higher one may be the true one. Only the nearest neighbours are listed, so longer bonds may be left out.", "The remaining notes are on the crystal's structure and ground state.", "The gap in r²SCAN+rVV10 is typically 20 to 30% too narrow, by our tests."], "caution": "Some of these results are doubtful; see the notes after them.", "structure": {"cell": {"a": 6.075, "b": 11.538, "c": 4.993}, "sites": [["Cs", "4g", 0.1645, 0.1379, 0], ["Te", "4h", 0.1374, 0.4024, 0.5]], "relaxed_in": "r²SCAN+rVV10", "starting_structure": "a calculated one from the Materials Project"}, "values": {"host_band_gap_eV": 2.42, "stable_charges": [1, 0, -1], "transition_levels": [{"charges": "+1/0", "above_valence_band_eV": 0.27, "below_conduction_band_eV": 2.15}, {"charges": "0/-1", "above_valence_band_eV": 1.15, "below_conduction_band_eV": 1.27}]}, "ground_state": {"method": "r²SCAN+rVV10", "program": "our DFT code", "energy_above_hull_meV_per_atom": 0, "magnetic_order": "none"}, "notes_on_the_results": {"notes": ["VASP then ran DD-RSH-CAM on three of the defect's structures and on the perfect cell, with the atoms held. Those are the states that were stable in r²SCAN or might become so, and the hybrid hasn't tested any other charge. The valence-band top is the perfect cell's highest level, moved by r²SCAN's step from its k-point to the true top, and the gap of 2.4 eV is DD-RSH-CAM's by our DFT code. These values leave out spin–orbit coupling, which narrows the ground state's gap by 0.06 eV. DD-RSH-CAM's share of exact exchange falls from 100% at short range to 20% at long range, which is the inverse of the crystal's electronic permittivity, and is half way between at 0.4 Å.", "As the Fermi level rises through the gap, the defect's charge goes from +1 to 0, then −1. (+1/0) lies 0.27 eV above the valence-band top and 2.15 eV below the conduction-band bottom. (0/−1) lies 1.15 eV above the valence-band top and 1.27 eV below the conduction-band bottom.", "Counting from the valence-band top, the study from r²SCAN+rVV10's energies, in HSE06's gap of 1.8 eV, has (+1/0) at 0.05 eV; (0/−1) at 0.90 eV. That puts (+1/0) 1.78 eV and (0/−1) 0.93 eV below HSE06's conduction-band bottom.", "At a charge of −1, it has 2 Te at 2.83 to 2.92 Å, where Te had 1 Te at 2.80 Å, and lies 0.6 Å off the site, and one Te atom has moved 1.1 Å towards the defect's site. At a charge of 0, with one unpaired electron and 58% of the atoms' spin on one Sb, it has 2 Te at 2.75 to 2.84 Å, where Te had 1 Te at 2.80 Å, and lies 0.7 Å off the site, and one Te atom has moved 1.1 Å towards the defect's site. At a charge of +1, with two unpaired electrons and 61% of the atoms' spin on one Sb, it has 1 Te at 2.70 Å, where Te had 1 Te at 2.80 Å.", "At a charge of +1, DD-RSH-CAM leaves a force of 1.0 eV/Å, net of any in the perfect cell, on an atom, so that state might gain up to some tenths of an eV by relaxing.", "In r²SCAN another spin lay about as low at a charge of +1. The hybrid wasn't run with that spin, so such a charge may be more stable than it seems here.", "The remaining notes are on the crystal's structure and ground state.", "Only estimates put some other structures of this formula higher, so one may still be lower. They rest on stored DFT results in our DFT code's r²SCAN and VASP's r²SCAN, shifted by a fit to the scale of our DFT code's r²SCAN+rVV10. Only the shift depends on structures that a learned potential relaxed."]}, "run_times": {"this_property": ["Our DFT code, r²SCAN DFPT permittivity and Born charges with their ground state (8 atoms, 64 k-points, further k-points of its own for the field's response): 33 s on 16 vCPUs (AMD EPYC).", "Our DFT code, RPA@r²SCAN dielectric matrix at one q-point with its ground state (8 atoms, 2 k-points, 1,460 empty bands, 150 eV screening cutoff): 77 s on 16 vCPUs (Intel Xeon).", "Our DFT code, DD-RSH-CAM single point (8 atoms, 64 k-points): 45 s on 32 vCPUs (AMD EPYC).", "Our DFT code, DD-RSH-CAM's screened stand-in single point with band energies (8 atoms, 64 k-points, bands at 3 k-points): 64 s on 32 vCPUs (AMD EPYC).", "Our DFT code, r²SCAN single point, 2 runs (8 atoms): 5 s (24 k-points) and 7 s (120 k-points) on 4 vCPUs (AMD EPYC 9R45).", "Our DFT code, r²SCAN single point with band energies, 4 runs (8 atoms): from 5 s (24 k-points, bands at 17 k-points) to 22 s (24 k-points, bands at 71 k-points) on 4 vCPUs, summing to 65 s.", "Our DFT code, HSE06 single point with band energies (8 atoms, 64 k-points, bands at 3 k-points): 1.8 min on 32 vCPUs (AMD EPYC).", "Our DFT code, r²SCAN DFPT Γ-point phonons, permittivity and Born charges with their ground state (8 atoms, 64 k-points, further k-points of its own for the field's response): 3.8 min on 4 vCPUs (Intel Xeon 6975P-C).", "pydefect, finite-size charge corrections, 13 runs: 2 to 3 s each on 4 vCPUs, summing to 29 s.", "Its runs, timed or not, include those on the perfect crystal, and the semilocal search for the defect's structures."]}}